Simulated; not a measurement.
{"formula": "K2Ca6Si4O15", "space_group": "P2/c", "property": "point defect", "of": {"defect": "Li on Ca's site", "site": ["Ca", "2e", 0, 0.7034, 0.25]}, "method": {"name": "HSE06 supercell at one k-point, with the atoms held where r²SCAN left them after a search in PBEsol, and corrected for its size", "program": "VASP 6.6.1, with our DFT code for the band gap and the permittivities, and pydefect 0.10.1 for the correction", "known_error": "Only two deep acceptors' levels were checked, which were 0.06 and 0.13 eV deeper than measured; it binds localised holes less deeply than our study in r²SCAN, by up to 2 eV in the widest gaps."}, "notes": ["Only the nearest neighbours are listed, so longer bonds may be left out.", "The remaining notes are on the crystal's structure and ground state.", "The gap in r²SCAN is typically 20 to 30% too narrow, by our tests."], "caution": "Some of these results are doubtful; see the notes after them.", "values": {"host_band_gap_eV": 6.66, "stable_charges": [0, -1], "further_charges_may_be_stable": true, "transition_levels": [{"charges": "0/-1", "above_valence_band_eV": 0.66, "below_conduction_band_eV": 6.0}]}, "structure": {"cell": {"a": 7.381, "b": 5.544, "c": 17.156, "beta": 90.33}, "sites": [["K", "4g", 0.0265, 0.2474, 0.417], ["Ca", "2e", 0, 0.7034, 0.25], ["Ca", "2f", 0.5, 0.6505, 0.25], ["Ca", "4g", 0.2455, 0.261, 0.5909], ["Ca", "4g", 0.4898, 0.2342, 0.4194], ["Si", "4g", 0.2241, 0.2114, 0.2369], ["Si", "4g", 0.2673, 0.2492, 0.9341], ["O", "2e", 0, 0.2574, 0.25], ["O", "4g", 0.0726, 0.252, 0.8876], ["O", "4g", 0.2464, 0.072, 0.7156], ["O", "4g", 0.2751, 0.0256, 0.9979], ["O", "4g", 0.2732, 0.3903, 0.1646], ["O", "4g", 0.2935, 0.4937, 0.9867], ["O", "4g", 0.3224, 0.3141, 0.3129], ["O", "4g", 0.4473, 0.2075, 0.8806]], "relaxed_in": "r²SCAN", "starting_structure": "a calculated one from the Open Quantum Materials Database"}, "ground_state": {"method": "r²SCAN", "program": "our DFT code", "energy_above_hull_meV_per_atom": 0, "magnetic_order": "none"}, "notes_on_the_results": {"notes": ["Charges from +1 to −1 were calculated, in a supercell of 108 atoms whose images lie 9.2 Å apart. There, at one mean-value k-point, away from Γ, VASP relaxed ten defect structures with PBEsol, and then, with r²SCAN, the best at each charge that the defect held. A relaxation stops, often at its first step in the second functional, once it is predicted to gain under 4 meV more in the first or 8 meV in the second, and that gain is counted. One that runs out of steps may have up to 50 meV left. The size correction (after Kumagai and Oba) uses a static permittivity of 8.8 to 10.5 by axis. Of three sites it is on the one that is lowest at a charge of −1, by 0.22 and 0.71 eV in PBEsol. Its other charges were started only there, and on another site its levels may differ. Of the four sites that Ca has, only three were calculated.", "VASP then ran HSE06 on two of the defect's structures and on the perfect cell, with the atoms held. Those are the states that were stable in r²SCAN or might become so, and the hybrid hasn't tested any other charge. The valence-band top is the perfect cell's highest level, moved by r²SCAN's step from its k-point to the true top, and the gap of 6.7 eV is HSE06's by our DFT code.", "As the Fermi level rises through the gap, the defect's charge goes from 0 to −1. (0/−1) lies 0.66 eV above the valence-band top and 6.00 eV below the conduction-band bottom. No positive state was found to be stable in the gap (but no starting structure put a second hole into the first one's distortion).", "Counting from the valence-band top, the study from r²SCAN's energies, in the same gap, has (0/−1) at 1.47 eV. That study's energy at a charge of 0 isn't plain r²SCAN's, whose self-interaction tends to spread a carrier. The trapped hole's energy is taken from its orbital, as calculated in the same structure without that carrier.", "At a charge of −1, it has 3 O at 1.97 to 2.03 Å, where Ca had 5 O at 2.28 to 2.47 Å (of which 2 O are now 3.30 to 3.33 Å away), and lies 0.8 Å off the site. At a charge of 0, with one unpaired electron and 88% of the atoms' spin on two O, it has 3 O at 1.92 to 2.02 Å, where Ca had 5 O at 2.28 to 2.47 Å (of which 2 O are now 3.30 to 3.35 Å away), and lies 0.8 Å off the site.", "With self-interaction taken out, the study in r²SCAN traps a hole 1.47 eV from the valence-band top, at a charge of 0. Methods can differ by half an eV or more on such a carrier, even on one structure.", "HSE06 often makes so wide a gap too narrow, by a few tenths of an eV or, in the widest, by over 2 eV, so levels may lie further from one edge or both than is given, and one just inside the true gap may be missed."]}, "run_times": {"this_property": ["Our DFT code, r²SCAN single point (54 atoms, 12 k-points): 25 s on 4 vCPUs (AMD EPYC).", "Our DFT code, HSE06 single point with band energies (54 atoms, 8 k-points, bands at 3 k-points): 7.2 min on 16 vCPUs (AMD EPYC).", "Our DFT code, r²SCAN single point with band energies (54 atoms, 24 k-points, bands at 4 k-points): 17 s on 16 vCPUs (AMD EPYC).", "Our DFT code, r²SCAN DFPT Γ-point phonons, permittivity and Born charges with their ground state (54 atoms, 12 k-points, further k-points of its own for the field's response): 3.1 min on 16 vCPUs (AMD EPYC).", "pydefect, finite-size charge corrections, 21 runs: 2 to 7 s each on 4 vCPUs, summing to 81 s.", "Its runs, timed or not, include those on the perfect crystal, and the semilocal search for the defect's structures."]}}